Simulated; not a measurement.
{"formula": "NiNb3(PO4)6", "space_group": "P1", "property": "a calculation that gave no result", "of": {"calculation": "a switching path"}, "method": {"name": "a switching path, for the crystal as relaxed in r²SCAN+U (U = 2.4 eV on Ni)", "program": "The DFT code for the ground state"}, "notes": ["The remaining notes are on the crystal's structure and ground state.", "In our tests on oxides, the gap in r²SCAN with a U missed measured ones by 0.5 eV on average, and was about as often too wide as too narrow.", "r²SCAN+U can choose the wrong magnetic order, or give one to a crystal that really has none.", "With a U, an order of the d orbitals can distort a crystal far more than it really does."], "caution": "The crystal's structure or ground state is in some doubt; see the notes after the results.", "structure": {"cell": {"a": 8.495, "b": 8.541, "c": 8.846, "alpha": 61.44, "beta": 89.73, "gamma": 60.43}, "sites": [["Ni", "1a", 0, 0, 0], ["Nb", "1a", 0.2113, 0.5693, 0.645], ["Nb", "1a", 0.4933, 0.0089, 0.4874], ["Nb", "1a", 0.7068, 0.5782, 0.1316], ["P", "1a", 0.1033, 0.0702, 0.2999], ["P", "1a", 0.3087, 0.07, 0.8205], ["P", "1a", 0.373, 0.5144, 0.3063], ["P", "1a", 0.6125, 0.5014, 0.8136], ["P", "1a", 0.8243, 0.8029, 0.3036], ["P", "1a", 0.8824, 0.8064, 0.8145], ["O", "1a", 0.0707, 0.669, 0.7883], ["O", "1a", 0.1199, 0.0479, 0.1401], ["O", "1a", 0.1361, 0.8725, 0.4735], ["O", "1a", 0.1486, 0.0383, 0.8392], ["O", "1a", 0.1965, 0.682, 0.1516], ["O", "1a", 0.2575, 0.2845, 0.7946], ["O", "1a", 0.2603, 0.1006, 0.337], ["O", "1a", 0.3512, 0.4968, 0.4858], ["O", "1a", 0.3524, 0.0823, 0.6469], ["O", "1a", 0.4413, 0.2932, 0.3397], ["O", "1a", 0.4446, 0.4808, 0.7864], ["O", "1a", 0.4932, 0.8901, 0.9791], ["O", "1a", 0.5435, 0.5367, 0.2787], ["O", "1a", 0.5571, 0.7171, 0.6418], ["O", "1a", 0.5988, 0.5355, 0.9715], ["O", "1a", 0.6358, 0.9267, 0.3354], ["O", "1a", 0.7238, 0.9265, 0.6409], ["O", "1a", 0.7997, 0.323, 0.8406], ["O", "1a", 0.8134, 0.6493, 0.2657], ["O", "1a", 0.8418, 0.9718, 0.1501], ["O", "1a", 0.8549, 0.6417, 0.9682], ["O", "1a", 0.8743, 0.9679, 0.8453], ["O", "1a", 0.913, 0.2703, 0.2651], ["O", "1a", 0.9825, 0.659, 0.4823]], "relaxed_in": "r²SCAN+U (U = 2.4 eV on Ni)", "starting_structure": "a calculated one from the Materials Project"}, "ground_state": {"method": "r²SCAN+U", "program": "dft", "energy_above_hull_meV_per_atom": 12, "magnetic_order": "ferromagnetic", "kind_of_order_is_decided_in_this_method": false}, "notes_on_the_results": {"notes": ["The polarisation would be the change from a reference, a non-polar structure halfway to the reversed crystal, and each one that DFT was given couldn't be relaxed, or changed too far as it relaxed. The search found only far references, which take a large shear, or a shift of over 1.2 Å for some atom or 0.56 Å as a root mean square. A real crystal may well not switch by so long a route. Of three far references that were found, DFT was given only the one that a learned potential, PET-OMat, chose after relaxing each itself. No value here is the potential's.", "The remaining notes are on the crystal's structure and ground state.", "The crystal's relaxation began in space group R3 with 34 atoms in the primitive cell, and didn't keep that symmetry.", "The magnetic order is undecided, since the lowest states are too close to rank with confidence. The spins lie 8.5 Å or more apart and hardly couple, so they would be paramagnetic at all but the lowest temperatures."]}, "run_times": {"this_calculation": ["The learned potential PET-OMat, screening of polarisation-switching paths (34 atoms, 3 paths): 47 s on 4 vCPUs (AMD EPYC).", "r²SCAN+U relaxation, 4 runs (34 atoms, 48 k-points, spin-polarised): from 48 s (2 steps) to 5.5 min (22 steps) on 16 vCPUs (AMD EPYC), summing to 12 min.", "r²SCAN+U single point, 2 runs (34 atoms, 80 k-points, spin-polarised): 53 to 59 s each on 16 vCPUs (AMD EPYC).", "Together these used 3.9 vCPU-hours."]}}